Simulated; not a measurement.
{"property": "binding energies and charge levels of a defect pair", "host": "diamond", "formula": "C", "space_group": "Fd-3m", "defect": "an interstitial H next to an interstitial H", "symbol": "H_i–H_i", "method": "The defects' values and the gaps are calculated by DFT, and not measured. The main ones are the hybrid HSE06's, with r²SCAN's beside them where those were obtained. The program is the DFT code, a plane-wave PAW code, at 420 eV, with one mean-value k-point in each supercell. In every functional the cell is held at r²SCAN's lattice, and the host's sites and the distances between them are r²SCAN's. At each charge r²SCAN relaxed many starts in the small cell (sites, bonds made or broken, spins and random moves), and the best of those in the main cell. HSE06 then relaxed the best few at the charges that might be stable, with further starts where a carrier might settle on one atom. In the main cell the lowest states' energies add r²SCAN's change from that k-point to a 2×2×2 mesh. Charged cells have Kumagai and Oba's correction (Phys. Rev. B 89, 195205), by our own code, with the static permittivity. Band edges are the perfect crystal's in the same functional, a hybrid's from a coarse mesh plus r²SCAN's change to a fine one, and they aren't shifted to the measured gap. As a check of the size, r²SCAN's lowest structures were relaxed again in the large cell. There is no spin–orbit coupling, dispersion term or vibrational energy. Each run's spin is collinear and fixed. Open shells with no net spin were tried only on dangling bonds in a covalent crystal, or where some moments had turned over by themselves. Holes on separate anions were mostly tried only with parallel spins, so their net spin is undecided.", "known_error": "Against 60 measured levels of pairs, most of them in Si and none a deep one in an oxide, this method's HSE06 missed by 0.09 eV on average and by at most 0.42, so close levels or spins may be in the wrong order, and 14 of the 60 came out metastable or at or beyond a band's edge. Against 18 measured binding energies HSE06 missed by 0.21 eV on average and by at most 0.74, nearly always binding too strongly. Other functionals' values weren't checked against measurements. Levels in wide-gap oxides and nitrides are probably less sure, since they move with the share of exact exchange. The large cell moved about 95% of r²SCAN's levels and bindings by 0.09 eV or less, though it tends to move a layered host's further. Searching 61 defects again, with three times the random moves, found a lower state in HSE06 for 5 of them, by 0.2 to 0.5 eV, and at 7 of 183 stable charges.", "definitions": "The two parts are nearest neighbours of their kinds of site, and an interstitial lies beside its partner or on an atom beside it. A binding energy is the separate parts' energy less the pair's, so it's positive where they attract. At a fixed charge the parts share it in the cheapest way that their counted states allow, which may leave a hole (h⁺) or an electron (e⁻) to the crystal. At a given Fermi level each has its own stable charge, and electrons come and go at that level. A neutral defect is the lowest of its neutral state and its charged ones with their carriers given to the crystal, at the band's edge or self-trapped. Each charge has the lowest sites, shape and spin that were found for it, so a level may join states on unlike sites. Levels are thermodynamic. Stable charges, structures and unlabelled values are HSE06's. A level at or just beyond an edge is of a localised state, and may lie inside the real gap, above all where HSE06's is too narrow. Another functional's values are for the same charges, from its own valence band, and may lie outside its own gap. They're left out where no such state was obtained in it, or its lowest isn't counted. A state isn't counted if a carrier has over 30% of its weight spread on the far half of the atoms, so shallow, hydrogen-like levels are missing, and such a donor or acceptor shows as charged across the gap. Nor is one in which the host breaks down at an extreme charge, by joining its anions with more holes than the parts bring or by further atoms leaving their sites, though most that have a milder charge's shape do count, as do most pairs with v_O at +2. Such states weren't searched in full. A state's energy is its cell's less the perfect cell's, with its electrons exchanged at the valence band's top and no reservoir for its atoms. Its nearest atoms are in Å from its middle. An atom's moment is the spin in its share of the cell, which can be a neighbour's dangling bond's. A small v is a vacancy.", "notes_with_values_in_HSE06_unless_they_name_another_method": [], "band_gap_eV": {"HSE06": 5.3, "r2SCAN": 4.36}, "binding_energies": {"at_fixed_charge": [{"reaction": "H_i(0) + H_i(0) → H_i–H_i(0)", "binding_eV": {"HSE06": 2.59, "r2SCAN": 2.27, "r2SCAN_in_the_large_cell": 2.25}}], "by_fermi_level_in_HSE06": [{"fermi_level": "the valence band's top", "reaction": "H_i(+1) + H_i(+1) + 2 e⁻ → H_i–H_i(0)", "binding_eV": {"HSE06": -0.48}}, {"fermi_level": "mid-gap", "reaction": "H_i(0) + H_i(0) → H_i–H_i(0)", "binding_eV": {"HSE06": 2.59}}, {"fermi_level": "the conduction band's bottom", "reaction": "H_i(-1) + H_i(-1) → H_i–H_i(0) + 2 e⁻", "binding_eV": {"HSE06": -0.16}}], "between_neutral_defects_in_HSE06": {"binding_eV": {"HSE06": 2.59}, "with_their_carriers_in_the_crystal": []}}, "stable_charges_in_HSE06": [0], "charge_transition_levels": [], "levels_at_or_just_beyond_an_edge_in_HSE06": [{"transition": "(+2/0)", "above_valence_band_eV": {"HSE06": -0.1, "r2SCAN": -0.45, "r2SCAN_in_the_large_cell": -0.45}, "below_conduction_band_in_HSE06_eV": 5.4}], "parts_alone": {"H_i": {"stable_charges_in_HSE06": [1, 0, -1], "charge_transition_levels": [{"transition": "(+1/0)", "above_valence_band_eV": {"HSE06": 1.54, "r2SCAN": 0.97, "r2SCAN_in_the_large_cell": 0.95}, "below_conduction_band_in_HSE06_eV": 3.77}, {"transition": "(0/-1)", "above_valence_band_eV": {"HSE06": 3.93, "r2SCAN": 3.36, "r2SCAN_in_the_large_cell": 3.34}, "below_conduction_band_in_HSE06_eV": 1.38}]}}, "states": [{"method": "HSE06, with r²SCAN's change to the finer mesh in its energy", "charge": 2, "stable_for_fermi_levels_eV": null, "net_spin_μB": 0, "structure": "One H lies between the sites, with 2 C at 1.13 to 1.14 Å. One H lies between the sites, with 2 C at 1.14 Å. Those two atoms are 1.75 Å apart. Of the host's other atoms, these have drawn apart: C–C from 1.54 to 2.13 Å and C–C from 1.54 to 2.13 Å.", "energy_eV": {"HSE06": -24.139}, "of_which_Kumagai_Oba_correction_eV": 1.295}, {"method": "HSE06, with r²SCAN's change to the finer mesh in its energy", "charge": 1, "stable_for_fermi_levels_eV": null, "net_spin_μB": 1, "structure": "One H lies between the sites, with 1 C at 1.10 Å and 1 H at 1.15 Å. One H lies between the sites, with 1 C at 1.10 Å and 1 H at 1.15 Å. Those two atoms are 1.15 Å apart. Of the host's other atoms, these have drawn apart: C–C from 1.54 to 2.31 Å. Its largest moments, in μB, are 0.25 on C, 0.25 on C, 0.10 on H and 0.10 on H.", "energy_eV": {"HSE06": -23.829}, "of_which_Kumagai_Oba_correction_eV": 0.347}, {"method": "HSE06, with r²SCAN's change to the finer mesh in its energy", "charge": 0, "stable_for_fermi_levels_eV": [0.0, 5.3], "net_spin_μB": 0, "structure": "One H lies between the sites, with 1 C at 1.02 Å. One H lies between the sites, with 1 C at 1.01 Å. Those two atoms are 2.37 Å apart. Of the host's other atoms, these have drawn apart: C–C from 1.54 to 2.37 Å.", "energy_eV": {"HSE06": -24.33}, "of_which_Kumagai_Oba_correction_eV": 0, "nearest_atoms": ["H -0.69 -0.68 -0.68", "H 0.69 0.68 0.68", "C 0.10 0.10 0.10", "C -1.27 -1.27 -1.27", "C 1.63 1.63 -0.25", "C 1.63 -0.25 1.63", "C -0.25 1.63 1.63", "C 0.73 0.73 -1.12", "C 0.73 -1.12 0.73", "C -1.12 0.73 0.73", "C 2.50 0.68 0.68", "C 0.68 2.49 0.68", "C 0.68 0.68 2.49", "C -2.05 -2.05 -0.26", "C -2.05 -0.26 -2.05", "C -0.25 -2.05 -2.05"]}, {"method": "HSE06, with r²SCAN's change to the finer mesh in its energy", "charge": -1, "stable_for_fermi_levels_eV": null, "net_spin_μB": 1, "structure": "One H lies between the sites, with 2 C at 1.12 to 1.20 Å. One H lies between the sites, with 2 C at 1.12 to 1.20 Å. Those two atoms are 2.09 Å apart. Of the host's other atoms, these have drawn apart: C–C from 1.54 to 2.32 Å and C–C from 1.54 to 2.31 Å. Its largest moments, in μB, are 0.21 on C, 0.17 on C, 0.15 on C and 0.12 on C.", "energy_eV": {"HSE06": -18.392}, "of_which_Kumagai_Oba_correction_eV": 0.279}, {"method": "HSE06, with r²SCAN's change to the finer mesh in its energy", "charge": -2, "stable_for_fermi_levels_eV": null, "net_spin_μB": 0, "structure": "One H lies between the sites, with 2 C at 1.14 to 1.20 Å. One H lies between the sites, with 2 C at 1.14 to 1.20 Å. Those two atoms are 2.10 Å apart. Of the host's other atoms, these have drawn apart: C–C from 1.54 to 2.34 Å and C–C from 1.54 to 2.34 Å.", "energy_eV": {"HSE06": -13.301}, "of_which_Kumagai_Oba_correction_eV": 1.146}], "search": {"charges_tried": [-4, -3, -2, -1, 0, 1, 2, 3, 4], "r2SCAN_relaxations_in_the_small_cell": 421, "r2SCAN_relaxations_in_the_main_cell": 25, "HSE06_relaxations": 9}, "host_crystal": {"lattice": "relaxed in r²SCAN", "primitive_cell_Å": ["0.0000 1.7800 -1.7800", "-1.7800 -1.7800 0.0000", "0.0000 1.7800 1.7800"], "atoms_Å": ["C -1.3350 0.4450 -1.3350", "C -0.4450 1.3350 1.3350"], "static_permittivity_in_r2SCAN_xx_yy_zz": [5.8, 5.8, 5.8], "supercells": {"small": {"atoms": 96, "nearest_image_Å": 8.7}, "main": {"atoms": 216, "nearest_image_Å": 10.7, "matrix": [[-3, 0, 3], [-3, 0, -3], [-3, -6, -3]], "k_point": [0.23, -0.23, -0.25]}, "large": {"atoms": 512, "nearest_image_Å": 14.2}}}, "run_times": ["search of many r²SCAN relaxations, four at a time, in the small cell, 11 runs (97 to 98 atoms): 274 to 655 s each on 16 vCPUs (AMD EPYC, Intel Xeon).", "r²SCAN relaxation, in the main cell, 26 runs: 24 to 97 s each on 8 vCPUs (AMD EPYC, Intel Xeon).", "HSE06 band edges, in the primitive cell (2 atoms): 8 s on 32 vCPUs (AMD EPYC).", "r²SCAN band edges, in the primitive cell, 2 runs (2 atoms): 6 to 27 s each on 32 vCPUs (AMD EPYC).", "HSE06 relaxation, in the main cell, 10 runs: 4 to 12 s each on one H100.", "r²SCAN single point, in the main cell on 2×2×2 k-points, 17 runs: 35 to 115 s each on 16 vCPUs (AMD EPYC).", "r²SCAN single point, in the main cell, 8 runs: 22 to 57 s each on 8 vCPUs (AMD EPYC).", "r²SCAN relaxation, in the large cell: 44 s on 32 vCPUs (AMD EPYC).", "r²SCAN relaxation, in the large cell, 3 runs: 5 s each on one H100."]}